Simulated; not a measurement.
{"formula": "RbNiPS4", "space_group": "I4/mcm", "property": "relaxed structure and formation energy", "method": {"name": "r²SCAN+rVV10", "program": "dft"}, "notes": ["A learned potential took the relaxation's first steps, and DFT finished it. No distortion of lower symmetry was looked for, except any that an order of spins or orbitals brings, so the crystal may be unstable against one.", "The hull is built from a list of measured and predicted phases of these elements, in the same method. Most of those were relaxed by a learned potential and then loosely by DFT, which in a few left the potential's cell as it was.", "In our tests the cohesive energies of 22 transition metals missed by 0.4 eV per atom on average, and a compound carries its elements' errors in proportion.", "Our list of phases has no other structure of this formula, so none was compared.", "The gap in r²SCAN+rVV10 is typically 20 to 30% too narrow, by our tests."], "values": {"formation_energy_eV_per_atom": -0.72, "energy_above_hull_meV_per_atom": 27, "cohesive_energy_eV_per_atom": 3.8, "band_gap_eV": 1.18, "gap_is_direct": false, "least_direct_gap_eV": 1.26, "density_g_per_cm3": 2.65, "volume_Å3_per_atom": 27.16, "magnetic_order": "none", "dimensions_of_bonding": 3, "is_polar": false, "nearest_neighbours_Å": {"P–S": 2.05, "Ni–S": 2.2, "Rb–S": 3.41}, "neighbours": {"Rb": "8 S at 3.41 Å", "Ni": "4 S at 2.20 Å [NiS₄ square]", "P": "4 S at 2.05 Å", "S": "1 P at 2.05 Å, 1 Ni at 2.20 Å (P–S–Ni 88°) and 2 Rb at 3.41 Å"}, "lowest_mixture_of_other_formulas": [{"formula": "Rb2NiP2S6", "space_group": "P2_1/c", "share_of_atoms": 0.786, "formation_energy_eV_per_atom": -0.826, "structure_is_from": "the Materials Project"}, {"formula": "NiS2", "space_group": "Pa-3", "share_of_atoms": 0.214, "formation_energy_eV_per_atom": -0.46, "structure_is_from": "the Materials Project"}], "energy_above_that_mixture_meV_per_atom": 27}, "structure": {"cell": {"a": 8.029, "c": 11.797}, "sites": [["Rb", "4a", 0, 0, 0.25], ["Ni", "4d", 0, 0.5, 0], ["P", "4b", 0, 0.5, 0.25], ["S", "16l", 0.1344, 0.6344, 0.1342]], "relaxed_in": "r²SCAN+rVV10", "before_relaxation": {"source": "a calculated one from the Open Quantum Materials Database", "space_group": "I4/mcm", "cell": {"a": 8.225, "c": 11.912}, "sites": [["Rb", "4a", 0, 0, 0.25], ["Ni", "4d", 0, 0.5, 0], ["P", "4b", 0, 0.5, 0.25], ["S", "16l", 0.1309, 0.6309, 0.1341]]}}, "notes_on_the_results": {"notes": ["Through its 4 S, Ni shares edges with 2 P. Through its 4 S, P shares edges with 2 Ni. That count leaves out Rb.", "The formation energy is relative to bcc Rb, ferromagnetic fcc Ni, black P (measured enthalpies usually start from red P or else from white P, which lies higher) and orthorhombic S₈.", "The relaxed crystal is itself among the listed phases, one from OQMD.", "No moments survive from a start with parallel spins.", "The band gap is indirect, from the zone-boundary point k = (0, 0, 1) to the zone-boundary point k = (0.5, 0.5, 0). The least direct gap lies at the zone-boundary point k = (0.5, 0.5, 0). Here k is in the reciprocal axes of the conventional cell."], "on_the_method": {"known_error": "On compounds with a large volume per atom in our tests, it missed measured formation enthalpies by 0.06 eV per atom and volumes by 1.7% on average. Its competing phases and elements may have used any of our builds. Put on one zero, their energies agreed within 0.13 meV per atom in nine of ten, but about one magnetic run in fifty ended in another state."}}, "run_times": {"relaxation_and_ground_state": ["The learned potential PET-OMat, first guess at the structure, which DFT may not use (14 atoms): 7 s on 4 vCPUs (Intel Xeon).", "r²SCAN+rVV10 single point, 2 runs (14 atoms): 8 s (3×3×3 k-mesh, spin-polarised) and 11 s (5×5×5 k-mesh) on 4 vCPUs.", "r²SCAN+rVV10 relaxation (14 atoms, 3×3×3 k-mesh, 6 steps): 14 s on 4 vCPUs (Intel Xeon).", "r²SCAN+rVV10 single point with band energies (14 atoms, 3×3×3 k-mesh, bands at 37 k-points): 6 s on 16 vCPUs (AMD EPYC).", "r²SCAN+rVV10 single point with band energies (14 atoms, 3×3×3 k-mesh, bands at 22 k-points): 20 s on 4 vCPUs (Intel Xeon).", "Together these used 5.6 vCPU-minutes."]}}